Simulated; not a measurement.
{"formula": "KCuFeBr5", "space_group": "P1", "property": "relaxed structure and formation energy", "method": {"name": "r²SCAN+U+rVV10 (U = 2.5 eV on Fe)", "program": "dft", "known_error": "On oxides and halides with a U in our tests, it missed measured formation enthalpies by 0.03 eV per atom and volumes by 2% on average. Its competing phases and elements may have used any of our builds. Put on one zero, their energies agreed within 0.13 meV per atom in nine of ten, but about one magnetic run in fifty ended in another state."}, "notes": ["A learned potential took the relaxation's first steps, and DFT finished it. No distortion of lower symmetry was looked for, except any that an order of spins or orbitals brings, so the crystal may be unstable against one.", "The hull is built from a list of measured and predicted phases of these elements, in the same method. Most of those were relaxed by a learned potential and then loosely by DFT, which in a few left the potential's cell as it was.", "The energies of the metals with a U, and of O₂, F₂ and Cl₂, each have a shift that is fitted to measured formation enthalpies.", "A label such as K1 counts that element's sites, in the structure's order.", "The formation energy is relative to bcc K, fcc Cu, Fe's fitted energy and solid Br₂.", "Our list of phases has no other structure of this formula, so none was compared.", "r²SCAN binds monovalent Cu in halides too weakly against divalent Cu and the metal, by 0.3 to 0.5 eV for each Cu atom in our tests against measurement. So it makes the real CuCl, CuBr and CuI unstable, and halides with less Cu too stable.", "Its gap is called direct or indirect in the zone of the magnetic cell, which is twice as large as the crystal's primitive cell and folds its bands.", "r²SCAN+U+rVV10 can choose the wrong magnetic order, or give one to a crystal that really has none.", "With a U, an order of the d orbitals can distort a crystal far more than it really does."], "caution": "Some of these results are doubtful; see the notes after them.", "structure": {"cell": {"a": 7.475, "b": 7.475, "c": 8.989, "alpha": 101.1, "beta": 101.12, "gamma": 104.06}, "sites": [["K", "1a", 0, 0, 0], ["K", "1a", 0.2843, 0.7161, 0.502], ["Cu", "1a", 0.6282, 0.3484, 0.7505], ["Cu", "1a", 0.6461, 0.363, 0.2519], ["Fe", "1a", 0.3375, 0.6625, 0.002], ["Fe", "1a", 0.9481, 0.0506, 0.4993], ["Br", "1a", 0.0537, 0.6015, 0.7984], ["Br", "1a", 0.2347, 0.1177, 0.7082], ["Br", "1a", 0.3383, 0.4149, 0.1436], ["Br", "1a", 0.3997, 0.9474, 0.2056], ["Br", "1a", 0.5674, 0.4334, 0.5021], ["Br", "1a", 0.5846, 0.6593, 0.8601], ["Br", "1a", 0.6957, 0.0471, 0.6417], ["Br", "1a", 0.7176, 0.2772, 0.0012], ["Br", "1a", 0.8836, 0.7655, 0.2924], ["Br", "1a", 0.9518, 0.3053, 0.3615]], "relaxed_in": "r²SCAN+U+rVV10 (U = 2.5 eV on Fe)", "before_relaxation": {"source": "a calculated one from the Alexandria database", "space_group": "C2/c", "cell": {"a": 9.771, "b": 12.427, "c": 8.831, "beta": 107.57}, "sites": [["K", "4e", 0, 0.3441, 0.25], ["Cu", "4a", 0, 0, 0], ["Fe", "4e", 0, 0.6843, 0.25], ["Br", "4e", 0, 0.0712, 0.25], ["Br", "8f", 0.1221, 0.2004, 0.6189], ["Br", "8f", 0.164, 0.4244, 0.9415]]}}, "values": {"formation_energy_eV_per_atom": -0.925, "energy_above_hull_meV_per_atom": 59, "band_gap_eV": 0.54, "gap_is_direct": true, "least_direct_gap_eV": 0.54, "density_g_per_cm3": 4.01, "volume_Å3_per_atom": 28.92, "magnetic_order": "antiferromagnetic", "kind_of_order_is_decided_in_this_method": false, "net_moment_μB_per_formula_unit": 0.0, "dimensions_of_bonding": 3, "is_polar": true, "nearest_neighbours_Å": {"Fe–Br": 2.4, "Cu–Br": 2.42, "K–Br": 3.28}, "neighbours": {"K1 and K2": "9 Br at 3.28 to 3.73 Å", "Cu1 and Cu2": "6 Br (4 at 2.42 to 2.49 and 2 at 2.94 to 3.18 Å) [CuBr₆ octahedron, uneven bonds, angles 83 to 97°]", "Fe1": "4 Br (1 at 2.40, 1 at 2.41 and 2 at 2.44 Å) [FeBr₄ tetrahedron, angles 104 to 115°]", "Fe2": "4 Br at 2.42 to 2.47 Å [FeBr₄ tetrahedron, angles 103 to 115°]", "Br1, Br2, Br4 and Br9": "1 Fe at 2.40 to 2.44 Å, 1 Cu at 2.94 to 3.18 Å and 2 K at 3.33 to 3.57 Å", "Br3 and Br6": "1 Fe at 2.44 Å, 1 Cu at 2.47 Å (Fe–Br–Cu 118 to 119°) and 2 K at 3.33 to 3.71 Å", "Br5 and Br8": "2 Cu at 2.42 to 2.43 Å (134 to 138° apart) and 1 K at 3.30 to 3.33 Å", "Br7 and Br10": "1 Fe at 2.46 to 2.47 Å, 1 Cu at 2.48 to 2.49 Å (Fe–Br–Cu 119 to 120°) and 2 K (1 at 3.28 and 1 at 3.70 to 3.73 Å)"}, "shortest_distances_of_other_pairs_Å": {"K–Fe": 3.95}, "lowest_mixture_of_other_formulas": [{"formula": "KFeBr3", "space_group": "Pnma", "share_of_atoms": 0.625, "formation_energy_eV_per_atom": -1.32, "structure_is_from": "the Materials Project"}, {"formula": "CuBr2", "space_group": "C2/m", "share_of_atoms": 0.375, "formation_energy_eV_per_atom": -0.422, "structure_is_from": "the Materials Project"}], "energy_above_that_mixture_meV_per_atom": 59}, "notes_on_the_results": {"notes": ["The crystal's structure is within 0.1 Å of space group C2.", "The crystal's relaxation began in space group C2/c with 16 atoms in the primitive cell, and didn't keep that symmetry.", "Through its 6 Br, each Cu shares corners with 2 Cu (Cu–Br–Cu 134 to 138°) and 4 Fe. Through its 4 Br, each Fe shares corners with 4 Cu. That count leaves out K.", "The magnetic order is undecided, since the lowest states are too close to rank with confidence.", "The gap depends on the order: in r²SCAN+U+rVV10 and on the same k-points, another state, with a net moment of 5.0 μB per formula unit, has a gap that is 0.21 eV narrower.", "Occupations of the d shells' natural orbitals, out of 1 for each spin, with U = 2.5 eV on Fe: Fe2, majority 1.00 × 4, 0.99 and minority 0.96, 0.12, 0.11, 0.07, 0.05; Fe1, majority 1.00 × 4, 0.99 and minority 0.83, 0.15, 0.12, 0.09, 0.06.", "The electrons with a U may settle in several states, and this is the lowest that a search found in this cell. The orbitals with a U have less symmetry than the starting structure, and the atoms were free to follow.", "The crystal has moments on Cu, which has no U, and in our tests on such compounds the gap in r²SCAN+U+rVV10 was typically a third of HSE06's."]}, "run_times": {"relaxation_and_ground_state": ["The learned potential PET-OMat, first guess at the structure, which DFT may not use (16 atoms): 12 s on 4 vCPUs (Intel Xeon).", "r²SCAN+U+rVV10 single point, 28 runs (spin-polarised): from 13 s (16 atoms, 3×3×3 k-mesh) to 10 min (64 atoms, 32 k-points) on 16 vCPUs (Intel Xeon), summing to 35 min.", "r²SCAN+U+rVV10 single point (16 atoms, 45 k-points, light settings): 24 s on 4 vCPUs (Intel Xeon).", "r²SCAN+U+rVV10 search for the lowest filling of the orbitals, 2 runs (16 atoms, spin-polarised, light settings): 4.3 min (8 k-points) and 4.8 min (9 k-points) on 4 vCPUs.", "r²SCAN+U+rVV10 search for the lowest filling of the orbitals (32 atoms, 4 k-points, spin-polarised, light settings): 2.7 min on 16 vCPUs (Intel Xeon).", "r²SCAN+U+rVV10 relaxation, 6 runs (spin-polarised): from 69 s (16 atoms, 84 k-points, 8 steps) to 4.2 min (64 atoms, 12 k-points, 5 steps) on 16 vCPUs, summing to 13 min.", "r²SCAN+U+rVV10 single point, 10 runs (spin-polarised, light settings): from 74 s to 8.7 min (both of those: 32 atoms, 24 k-points) on 16 vCPUs (Intel Xeon), summing to 32 min.", "r²SCAN+U+rVV10 single point with band energies, 3 runs (32 atoms, 64 k-points, spin-polarised): from 4.4 min (bands at 15 k-points) to 11 min (bands at 117 k-points) on 16 vCPUs (Intel Xeon), summing to 23 min.", "Together these used 29 vCPU-hours."]}}